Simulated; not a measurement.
{"material": "TiN(001) on ReB₂(11−20) (rhenium diboride structure)", "family": "metal films on borides", "design": {"metal": "TiN(001)", "substrate": "ReB2(11-20)"}, "interface": "TiN(001) on ReB₂(11−20) (rhenium diboride structure)", "metal_structure": "rock salt", "model": "A clean film on a clean face, at 0 K. It is strained to a common cell with at least six of its atoms to a layer, and never to a smaller one or a multiple of that, even where the two lattices match, so it usually meets the face at many different sites. The work of adhesion is the work to part them, or twice the metal's surface energy if that is less. The contact angle follows from it by the Young–Dupré equation.", "method": "r²SCAN+rVV10 with PAW at 450 eV, in the DFT code. The learned potential PET-MAD searched for the face's reconstruction and the film's placing, and DFT relaxed the lowest that it found, with the ceramic's lower half held and the film's outer layers rigid. There is no dipole correction. Each material's crystal and surface energy, and an insulator's band edges, were calculated once beforehand, and aren't among this design's timed runs.", "check_against_measurements": {"summary": "The work of adhesion was compared with published wetting, mostly read at second hand (Samsonov 1973, Passerone 2006 and 2007, and others). Nearly all is of liquid drops, whose works were divided by 0.78, the median ratio of the liquids' measured tensions to the calculated surface energies. On 18 pairs, changes were 1.21 J/m² off, against 1.36 for predicting none. All 18 were calculated to wet fully, though 13 were measured at over 90°, perhaps on oxidised faces. Each value is then twice the metal's surface energy, whatever the substrate. With one disputed pair, Cu on TiB₂, the method is no better than predicting no change. The height is unchecked. Those pairs are all on TiB₂, ZrB₂ and HfB₂, so the other borides are unchecked, as are films of Sb, Bi and compounds.", "properties": {"work of adhesion": {"bar": "missed, with an error in a change of 1.21 J/m² where at most 0.45 was allowed, and 55% of signs right where 80% were needed", "least_change_taken_as_resolved": "1.3 J/m²"}}}, "warnings": ["The film is perfectly ordered, and none of its elements is let gather at a face. Its contact angle is only formal."], "work_of_adhesion_J_per_m2": 2.78, "work_to_part_J_per_m2": 2.78, "work_to_part_before_sides_relax_J_per_m2": 3.93, "work_to_part_by_PET_MAD_J_per_m2": 1.87, "given_back_as_sides_relax_J_per_m2": {"film": 0.87, "ceramic": 0.28}, "contact_angle_degrees": 56, "metal_surface_energy_J_per_m2": 1.78, "ceramic_surface_energy_mean_of_both_faces_J_per_m2": 4.25, "first_layer_above_highest_ceramic_atom_angstrom": 2.11, "first_layer_to_nearest_ceramic_atom": {"N–Re": {"least_angstrom": 2.12, "mean_angstrom": 2.77, "film_atoms": 12, "film_atoms_near_the_least": 6, "near_means_within_angstrom": 0.35}, "N–B": {"least_angstrom": 2.51, "mean_angstrom": 2.72, "film_atoms": 12, "film_atoms_near_the_least": 9, "near_means_within_angstrom": 0.35}, "Ti–Re": {"least_angstrom": 2.63, "mean_angstrom": 2.81, "film_atoms": 12, "film_atoms_near_the_least": 12, "near_means_within_angstrom": 0.35}, "Ti–B": {"least_angstrom": 2.24, "mean_angstrom": 2.57, "film_atoms": 12, "film_atoms_near_the_least": 6, "near_means_within_angstrom": 0.35}}, "in_the_top_angstrom_of_a_cell_of_the_bare_face": "4 B and 2 Re", "area_angstrom2": 112.3, "film_principal_strains": [0.0566, -0.008], "angle_as_laid_between_film_shortest_in_plane_bond_and_face_shortest_repeat_degrees": 8.5, "k_mesh": [3, 2, 1], "crystals": ["ReB₂ is indexed in P63/mmc, with a = 2.897 Å, c = 7.457 Å, as DFT relaxed it. It started from the Crystallography Open Database's entry 2310090, which PET-MAD relaxed first."], "structure_relaxed_by_PET_MAD": {"cell_angstrom": [[5.018, 7.457, 0.0], [-10.036, 7.457, 0.0], [0.0, 0.0, 26.618]], "elements": ["Re", "Re", "Re", "B", "B", "B", "B", "B", "B", "Re", "Re", "Re", "B", "B", "B", "B", "B", "B", "Re", "Re", "Re", "B", "B", "B", "B", "B", "B", "Re", "Re", "Re", "B", "B", "B", "B", "B", "B", "Re", "Re", "Re", "Re", "Re", "Re", "B", "B", "B", "B", "B", "B", "B", "B", "B", "B", "B", "B", "Re", "Re", "Re", "Re", "Re", "Re", "B", "B", "B", "B", "B", "B", "B", "B", "B", "B", "B", "B", "Re", "Re", "Re", "Re", "Re", "Re", "B", "B", "B", "B", "B", "B", "B", "B", "B", "B", "B", "B", "Re", "Re", "Re", "B", "B", "B", "B", "B", "B", "Re", "Re", "Re", "B", "B", "B", "B", "B", "B", "Ti", "Ti", "Ti", "Ti", "Ti", "Ti", "Ti", "Ti", "Ti", "Ti", "Ti", "Ti", "N", "N", "N", "N", "N", "N", "N", "N", "N", "N", "N", "N", "Ti", "Ti", "Ti", "Ti", "Ti", "Ti", "Ti", "Ti", "Ti", "Ti", "Ti", "Ti", "N", "N", "N", "N", "N", "N", "N", "N", "N", "N", "N", "N", "Ti", "Ti", "Ti", "Ti", "Ti", "Ti", "Ti", "Ti", "Ti", "Ti", "Ti", "Ti", "N", "N", "N", "N", "N", "N", "N", "N", "N", "N", "N", "N", "Ti", "Ti", "Ti", "Ti", "Ti", "Ti", "Ti", "Ti", "Ti", "Ti", "Ti", "Ti", "N", "N", "N", "N", "N", "N", "N", "N", "N", "N", "N", "N"], "positions_angstrom": [[-4.295, 9.321, 5.593], [0.723, 1.864, 5.593], [0.723, 9.321, 5.593], [-4.233, 11.488, 5.5], [0.785, 4.031, 5.5], [-4.233, 4.031, 5.5], [-9.252, 7.153, 5.502], [0.784, 7.153, 5.502], [-4.234, 7.153, 5.502], [-5.743, 5.593, 5.593], [-5.743, 13.05, 5.593], [-0.725, 5.593, 5.593], [-0.785, 10.882, 5.503], [-5.803, 10.882, 5.503], [-0.785, 3.425, 5.503], [-0.786, 7.759, 5.501], [-5.804, 7.759, 5.501], [4.232, 7.759, 5.501], [-1.678, 9.321, 6.836], [-6.696, 9.321, 6.836], [-1.678, 1.864, 6.836], [-1.697, 11.545, 6.856], [-6.715, 11.545, 6.856], [-1.697, 4.088, 6.856], [-6.715, 7.097, 6.856], [3.321, 7.097, 6.856], [-1.697, 7.097, 6.856], [-3.342, 13.049, 6.836], [1.677, 5.592, 6.836], [-3.342, 5.592, 6.836], [-3.322, 10.826, 6.855], [1.696, 3.369, 6.855], [-3.322, 3.369, 6.855], [-3.322, 7.816, 6.855], [-8.341, 7.816, 6.855], [1.696, 7.816, 6.855], [-5.854, 5.593, 8.323], [-5.854, 13.05, 8.323], [-0.836, 5.593, 8.323], [-4.182, 9.321, 8.323], [0.836, 1.864, 8.323], [0.836, 9.321, 8.323], [-0.836, 10.827, 8.323], [-5.854, 10.827, 8.323], [-0.836, 3.37, 8.323], [-4.182, 11.544, 8.323], [0.836, 4.087, 8.323], [-4.182, 4.087, 8.323], [-9.2, 7.098, 8.323], [0.836, 7.098, 8.323], [-4.182, 7.098, 8.323], [-0.836, 7.815, 8.323], [-5.854, 7.815, 8.323], [4.182, 7.815, 8.323], [-3.346, 13.045, 9.753], [1.679, 5.589, 9.744], [-3.332, 5.596, 9.764], [-1.671, 9.324, 9.753], [-6.704, 9.318, 9.766], [-1.678, 1.865, 9.746], [-3.348, 10.828, 9.768], [1.666, 3.368, 9.768], [-3.339, 3.384, 9.759], [-1.672, 11.542, 9.767], [-6.698, 11.529, 9.762], [-1.667, 4.087, 9.769], [-6.695, 7.102, 9.772], [3.335, 7.1, 9.739], [-1.672, 7.101, 9.762], [-3.342, 7.813, 9.771], [-8.366, 7.814, 9.762], [1.682, 7.814, 9.736], [-5.841, 5.588, 11.246], [-5.865, 13.04, 11.201], [-0.78, 5.589, 11.237], [-4.19, 9.323, 11.247], [0.782, 1.862, 11.237], [0.85, 9.323, 11.195], [-0.809, 10.832, 11.213], [-5.88, 10.804, 11.255], [-0.856, 3.36, 11.23], [-4.206, 11.536, 11.212], [0.855, 4.095, 11.223], [-4.161, 4.113, 11.246], [-9.25, 7.102, 11.178], [0.86, 7.1, 11.17], [-4.176, 7.084, 11.244], [-0.787, 7.809, 11.176], [-5.861, 7.83, 11.245], [4.159, 7.811, 11.172], [-1.656, 9.288, 12.586], [-6.873, 9.301, 12.691], [-1.727, 1.802, 12.678], [-1.72, 11.483, 12.56], [-6.814, 11.527, 12.523], [-1.59, 4.07, 12.638], [-6.784, 7.106, 12.52], [3.311, 7.078, 12.512], [-1.664, 7.116, 12.487], [-3.355, 13.076, 12.583], [1.727, 5.644, 12.674], [-3.162, 5.615, 12.692], [-3.299, 10.881, 12.564], [1.614, 3.397, 12.611], [-3.187, 3.396, 12.468], [-3.248, 7.807, 12.518], [-8.37, 7.793, 12.488], [1.702, 7.83, 12.515], [-6.131, 13.672, 14.614], [-3.738, 11.979, 14.951], [-1.279, 10.388, 14.946], [-8.928, 16.15, 14.624], [-7.875, 11.37, 14.788], [-5.323, 9.574, 14.898], [-2.95, 7.764, 14.801], [-10.517, 13.13, 14.423], [-4.542, 16.657, 14.442], [-2.065, 14.602, 14.802], [0.306, 12.79, 14.9], [-7.182, 18.447, 14.785], [-4.134, 14.104, 14.595], [-1.644, 12.423, 14.952], [0.758, 10.66, 14.904], [-6.706, 16.345, 14.734], [-5.772, 11.704, 14.901], [-3.375, 9.946, 14.95], [-0.886, 8.272, 14.601], [-8.348, 13.462, 14.731], [-7.456, 9.262, 14.798], [-5.018, 7.454, 14.935], [-2.582, 5.643, 14.798], [-10.029, 11.172, 14.91], [-6.669, 16.145, 16.718], [-4.209, 14.304, 16.885], [-1.688, 12.474, 16.984], [0.852, 10.534, 16.957], [-8.388, 13.668, 16.721], [-5.87, 11.834, 16.957], [-3.329, 9.89, 16.984], [-0.811, 8.062, 16.884], [-10.036, 11.182, 16.9], [-7.561, 9.272, 16.912], [-5.018, 7.453, 16.956], [-2.472, 5.635, 16.911], [-6.277, 13.984, 16.773], [-3.765, 12.115, 16.962], [-1.249, 10.247, 16.96], [-8.776, 15.833, 16.773], [-7.941, 11.472, 16.892], [-5.449, 9.609, 16.931], [-2.906, 7.758, 16.901], [-10.448, 13.368, 16.808], [-4.604, 16.446, 16.809], [-2.109, 14.603, 16.902], [0.436, 12.753, 16.93], [-7.109, 18.345, 16.891], [-6.27, 13.977, 19.005], [-3.761, 12.113, 19.005], [-1.252, 10.249, 19.005], [-8.779, 15.842, 19.005], [-7.943, 11.492, 19.005], [-5.434, 9.627, 19.005], [-2.925, 7.763, 19.005], [-10.452, 13.356, 19.005], [-4.598, 16.463, 19.005], [-2.088, 14.599, 19.005], [0.421, 12.734, 19.005], [-7.107, 18.327, 19.005], [-4.179, 14.288, 19.005], [-1.67, 12.424, 19.005], [0.839, 10.559, 19.005], [-6.688, 16.152, 19.005], [-5.852, 11.802, 19.005], [-3.343, 9.938, 19.005], [-0.834, 8.074, 19.005], [-8.361, 13.666, 19.005], [-7.525, 9.317, 19.005], [-5.016, 7.452, 19.005], [-2.507, 5.588, 19.005], [-10.034, 11.181, 19.005], [-6.688, 16.152, 21.118], [-4.179, 14.288, 21.118], [-1.67, 12.424, 21.118], [0.839, 10.559, 21.118], [-8.361, 13.666, 21.118], [-5.852, 11.802, 21.118], [-3.343, 9.938, 21.118], [-0.834, 8.074, 21.118], [-10.034, 11.181, 21.118], [-7.525, 9.317, 21.118], [-5.016, 7.452, 21.118], [-2.507, 5.588, 21.118], [-6.27, 13.977, 21.118], [-3.761, 12.113, 21.118], [-1.252, 10.249, 21.118], [-8.779, 15.842, 21.118], [-7.943, 11.492, 21.118], [-5.434, 9.627, 21.118], [-2.925, 7.763, 21.118], [-10.452, 13.356, 21.118], [-4.598, 16.463, 21.118], [-2.088, 14.599, 21.118], [0.421, 12.734, 21.118], [-7.107, 18.327, 21.118]]}, "structure_relaxed_by_DFT": {"cell_angstrom": [[5.018, 7.457, 0.0], [-10.036, 7.457, 0.0], [0.0, 0.0, 26.618]], "elements": ["Re", "Re", "Re", "B", "B", "B", "B", "B", "B", "Re", "Re", "Re", "B", "B", "B", "B", "B", "B", "Re", "Re", "Re", "B", "B", "B", "B", "B", "B", "Re", "Re", "Re", "B", "B", "B", "B", "B", "B", "Re", "Re", "Re", "Re", "Re", "Re", "B", "B", "B", "B", "B", "B", "B", "B", "B", "B", "B", "B", "Re", "Re", "Re", "Re", "Re", "Re", "B", "B", "B", "B", "B", "B", "B", "B", "B", "B", "B", "B", "Re", "Re", "Re", "Re", "Re", "Re", "B", "B", "B", "B", "B", "B", "B", "B", "B", "B", "B", "B", "Re", "Re", "Re", "B", "B", "B", "B", "B", "B", "Re", "Re", "Re", "B", "B", "B", "B", "B", "B", "Ti", "Ti", "Ti", "Ti", "Ti", "Ti", "Ti", "Ti", "Ti", "Ti", "Ti", "Ti", "N", "N", "N", "N", "N", "N", "N", "N", "N", "N", "N", "N", "Ti", "Ti", "Ti", "Ti", "Ti", "Ti", "Ti", "Ti", "Ti", "Ti", "Ti", "Ti", "N", "N", "N", "N", "N", "N", "N", "N", "N", "N", "N", "N", "Ti", "Ti", "Ti", "Ti", "Ti", "Ti", "Ti", "Ti", "Ti", "Ti", "Ti", "Ti", "N", "N", "N", "N", "N", "N", "N", "N", "N", "N", "N", "N", "Ti", "Ti", "Ti", "Ti", "Ti", "Ti", "Ti", "Ti", "Ti", "Ti", "Ti", "Ti", "N", "N", "N", "N", "N", "N", "N", "N", "N", "N", "N", "N"], "positions_angstrom": [[-4.295, 9.321, 5.593], [0.723, 1.864, 5.593], [0.723, 9.321, 5.593], [-4.233, 11.488, 5.5], [0.785, 4.031, 5.5], [-4.233, 4.031, 5.5], [-9.252, 7.153, 5.502], [0.784, 7.153, 5.502], [-4.234, 7.153, 5.502], [-5.743, 5.593, 5.593], [-5.743, 13.05, 5.593], [-0.725, 5.593, 5.593], [-0.785, 10.882, 5.503], [-5.803, 10.882, 5.503], [-0.785, 3.425, 5.503], [-0.786, 7.759, 5.501], [-5.804, 7.759, 5.501], [4.232, 7.759, 5.501], [-1.678, 9.321, 6.836], [-6.696, 9.321, 6.836], [-1.678, 1.864, 6.836], [-1.697, 11.545, 6.856], [-6.715, 11.545, 6.856], [-1.697, 4.088, 6.856], [-6.715, 7.097, 6.856], [3.321, 7.097, 6.856], [-1.697, 7.097, 6.856], [-3.342, 13.049, 6.836], [1.677, 5.592, 6.836], [-3.342, 5.592, 6.836], [-3.322, 10.826, 6.855], [1.696, 3.369, 6.855], [-3.322, 3.369, 6.855], [-3.322, 7.816, 6.855], [-8.341, 7.816, 6.855], [1.696, 7.816, 6.855], [-5.854, 5.593, 8.323], [-5.854, 13.05, 8.323], [-0.836, 5.593, 8.323], [-4.182, 9.321, 8.323], [0.836, 1.864, 8.323], [0.836, 9.321, 8.323], [-0.836, 10.827, 8.323], [-5.854, 10.827, 8.323], [-0.836, 3.37, 8.323], [-4.182, 11.544, 8.323], [0.836, 4.087, 8.323], [-4.182, 4.087, 8.323], [-9.2, 7.098, 8.323], [0.836, 7.098, 8.323], [-4.182, 7.098, 8.323], [-0.836, 7.815, 8.323], [-5.854, 7.815, 8.323], [4.182, 7.815, 8.323], [-3.346, 13.044, 9.762], [1.682, 5.59, 9.75], [-3.333, 5.598, 9.779], [-1.672, 9.326, 9.762], [-6.704, 9.316, 9.779], [-1.682, 1.867, 9.749], [-3.349, 10.823, 9.775], [1.67, 3.368, 9.764], [-3.34, 3.383, 9.765], [-1.669, 11.548, 9.775], [-6.696, 11.53, 9.765], [-1.67, 4.088, 9.763], [-6.687, 7.094, 9.78], [3.334, 7.096, 9.739], [-1.676, 7.099, 9.76], [-3.349, 7.82, 9.78], [-8.36, 7.814, 9.76], [1.684, 7.817, 9.739], [-5.841, 5.58, 11.264], [-5.86, 13.04, 11.184], [-0.782, 5.588, 11.212], [-4.195, 9.333, 11.264], [0.783, 1.868, 11.212], [0.842, 9.33, 11.186], [-0.808, 10.815, 11.219], [-5.862, 10.796, 11.253], [-0.844, 3.356, 11.211], [-4.21, 11.555, 11.218], [0.845, 4.1, 11.211], [-4.172, 4.116, 11.256], [-9.261, 7.085, 11.168], [0.848, 7.099, 11.175], [-4.184, 7.077, 11.258], [-0.775, 7.829, 11.168], [-5.852, 7.836, 11.258], [4.171, 7.814, 11.175], [-1.665, 9.276, 12.582], [-6.864, 9.306, 12.668], [-1.726, 1.832, 12.662], [-1.694, 11.479, 12.614], [-6.802, 11.523, 12.534], [-1.591, 4.066, 12.626], [-6.764, 7.097, 12.563], [3.311, 7.094, 12.514], [-1.682, 7.104, 12.453], [-3.352, 13.094, 12.581], [1.727, 5.624, 12.662], [-3.172, 5.608, 12.668], [-3.324, 10.892, 12.614], [1.59, 3.389, 12.627], [-3.235, 3.389, 12.54], [-3.272, 7.817, 12.564], [-8.355, 7.809, 12.454], [1.709, 7.817, 12.514], [-6.128, 13.684, 14.595], [-3.735, 11.991, 14.938], [-1.284, 10.383, 14.939], [-8.928, 16.15, 14.588], [-7.896, 11.371, 14.744], [-5.34, 9.623, 14.84], [-2.952, 7.747, 14.782], [-10.496, 13.129, 14.508], [-4.554, 16.689, 14.508], [-2.064, 14.624, 14.783], [0.324, 12.749, 14.841], [-7.156, 18.455, 14.744], [-4.128, 14.114, 14.6], [-1.65, 12.403, 14.948], [0.753, 10.654, 14.902], [-6.698, 16.332, 14.74], [-5.771, 11.719, 14.903], [-3.368, 9.97, 14.949], [-0.891, 8.262, 14.598], [-8.355, 13.491, 14.74], [-7.442, 9.25, 14.815], [-5.017, 7.457, 14.936], [-2.592, 5.663, 14.815], [-10.035, 11.183, 14.926], [-6.685, 16.142, 16.685], [-4.201, 14.332, 16.876], [-1.691, 12.493, 16.96], [0.857, 10.545, 16.942], [-8.369, 13.684, 16.685], [-5.873, 11.825, 16.942], [-3.326, 9.878, 16.959], [-0.815, 8.04, 16.876], [-10.036, 11.185, 16.89], [-7.533, 9.271, 16.884], [-5.017, 7.457, 16.915], [-2.5, 5.642, 16.883], [-6.271, 13.983, 16.762], [-3.766, 12.125, 16.946], [-1.25, 10.246, 16.946], [-8.783, 15.845, 16.76], [-7.941, 11.484, 16.881], [-5.44, 9.62, 16.899], [-2.92, 7.77, 16.895], [-10.449, 13.369, 16.781], [-4.604, 16.458, 16.78], [-2.096, 14.601, 16.896], [0.423, 12.751, 16.899], [-7.112, 18.342, 16.881], [-6.272, 13.981, 18.989], [-3.763, 12.117, 18.989], [-1.254, 10.253, 18.989], [-8.781, 15.846, 18.989], [-7.944, 11.496, 18.989], [-5.435, 9.631, 18.989], [-2.926, 7.767, 18.989], [-10.454, 13.36, 18.989], [-4.599, 16.467, 18.989], [-2.09, 14.603, 18.989], [0.419, 12.738, 18.989], [-7.108, 18.331, 18.989], [-4.181, 14.292, 18.989], [-1.672, 12.428, 18.989], [0.837, 10.564, 18.989], [-6.69, 16.156, 18.989], [-5.854, 11.806, 18.989], [-3.344, 9.942, 18.989], [-0.835, 8.078, 18.989], [-8.363, 13.671, 18.989], [-7.526, 9.321, 18.989], [-5.017, 7.456, 18.989], [-2.508, 5.592, 18.989], [-10.035, 11.185, 18.989], [-6.69, 16.156, 21.102], [-4.181, 14.292, 21.102], [-1.672, 12.428, 21.102], [0.837, 10.564, 21.102], [-8.363, 13.671, 21.102], [-5.854, 11.806, 21.102], [-3.344, 9.942, 21.102], [-0.835, 8.078, 21.102], [-10.035, 11.185, 21.102], [-7.526, 9.321, 21.102], [-5.017, 7.456, 21.102], [-2.508, 5.592, 21.102], [-6.272, 13.981, 21.102], [-3.763, 12.117, 21.102], [-1.254, 10.253, 21.102], [-8.781, 15.846, 21.102], [-7.944, 11.496, 21.102], [-5.435, 9.631, 21.102], [-2.926, 7.767, 21.102], [-10.454, 13.36, 21.102], [-4.599, 16.467, 21.102], [-2.09, 14.603, 21.102], [0.419, 12.738, 21.102], [-7.108, 18.331, 21.102]]}, "run_times": ["search of a film's placings with PET-MAD (204 atoms): 171 s on 16 vCPUs (AMD EPYC).", "r²SCAN+rVV10 relaxation of a slab, 5 runs (96 to 204 atoms): 43 to 770 s each on 16 vCPUs (AMD EPYC)."]}